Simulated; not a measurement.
{"formula": "CaFePN", "space_group": "P4/nmm", "property": "surface energy and work function", "of": {"face": "(1 0 1)", "termination": "PN, with Fe at 0.50 Å beneath it as cut"}, "method": {"name": "r²SCAN on a slab", "program": "dft"}, "notes": ["The slab is bare and stoichiometric. A learned potential (PET-OMat) chose its cut and starting positions, from which r²SCAN relaxed it.", "The remaining notes are on the crystal's structure and ground state.", "In square sheets of Fe in tetrahedra, r²SCAN gives moments that are too large, and often a gap. Real crystals with such sheets are mostly metals, with smaller moments or, as in FeSe and LiFeAs, no magnetic order.", "r²SCAN can give a metal moments that are too large, or that the real one lacks, and can choose the wrong order."], "caution": "Some of these results are doubtful; see the notes after them.", "structure": {"origin_choice": 2, "cell": {"a": 3.599, "c": 8.303}, "sites": [["Ca", "2c", 0.25, 0.25, 0.3544], ["Fe", "2a", 0.75, 0.25, 0], ["P", "2c", 0.25, 0.25, 0.8393], ["N", "2c", 0.25, 0.25, 0.6414]], "relaxed_in": "r²SCAN", "starting_structure": "a guess, made by putting other elements into another crystal's structure, and relaxing or resizing it with learned potentials", "slab": {"atoms": 32, "thickness_A": 13.2, "surface_cell": {"a": 3.6, "b": 9.05, "gamma": 90.0}}}, "values": {"surface_energy_J_per_m2": null, "work_function_eV": null}, "ground_state": {"method": "r²SCAN", "program": "dft", "energy_above_hull_meV_per_atom": 0, "magnetic_order": "ferromagnetic", "kind_of_order_is_decided_in_this_method": false}, "notes_on_the_results": {"notes": ["Those differ slightly, which adds to the error of any difference between the runs, and can by itself fail a check.", "The slab, or the cell that it's set against, may not have kept the crystal's state of spins and orbitals. So its figures are unreliable, and none is given as a value.", "The cut breaks 12.3 Ca–N (2.54 Å), 12.3 Ca–P (3.01 Å), 6.1 Fe–Fe (2.54 Å), 6.1 Fe–P (2.24 Å) and 6.1 P–N (1.64 Å) bonds per nm², for the two new faces together.", "The remaining notes are on the crystal's structure and ground state.", "The magnetic order is undecided, since the lowest states are too close to rank with confidence."], "on_the_method": {"known_error": "None applies, since it gives no value."}}, "run_times": {"this_property": ["The learned potential PET-OMat, first guess at the structure, which DFT may not use (8 atoms): 11 s on 4 vCPUs (Intel Xeon).", "The learned potential PET-OMat, screening and relaxations of candidate slabs, 3 runs (at most 96 atoms): from 35 s (1 face) to 4.0 min (13 faces) on 16 vCPUs (AMD EPYC), summing to 5.5 min.", "r²SCAN relaxation in a fixed cell, 3 runs (spin-polarised, cell with vacuum): from 32 s (16 atoms, 121 k-points, 5 steps) to 1.9 min (32 atoms, 44 k-points, 5 steps) on 16 vCPUs (Intel Xeon), summing to 4.0 min.", "r²SCAN single point, 7 runs (spin-polarised): from 32 s (8 atoms, 2,048 k-points) to 3.4 min (32 atoms, 96 k-points, cell with vacuum) on 16 vCPUs (Intel Xeon), summing to 10 min.", "r²SCAN relaxation in a fixed cell (32 atoms, 44 k-points, spin-polarised, cell with vacuum, 7 steps): 20 min on 16 vCPUs (Intel Xeon).", "Together these used 11 vCPU-hours.", "These runs were for 4 cuts of its faces together."]}}